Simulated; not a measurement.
{"formula": "Mg17Al12", "space_group": "I-43m", "property": "plasma frequency and Fermi velocity", "method": {"name": "r²SCAN", "program": "The DFT code and BoltzTraP2 26.3.1", "known_error": "In our tests on 28 metals, its plasma frequencies missed the measured ones by 13% in the median and were mostly too high, most of all in the magnets Fe and FeSn, at 1.7 and 2.6 times the measured."}, "notes": ["BoltzTraP2 interpolated the bands from 256 irreducible k-points. The sums over the Fermi surface are at 300 K, without spin–orbit coupling. The plasma frequency is Drude's, unscreened. All electrons are taken to have one mean free path λ, which isn't calculated. Correlations that make electrons heavier are left out."], "structure": {"cell": {"a": 10.459}, "sites": [["Mg", "2a", 0, 0, 0], ["Mg", "8c", 0.1726, 0.1726, 0.1726], ["Mg", "24g", 0.1432, 0.1432, 0.4592], ["Al", "24g", 0.0907, 0.0907, 0.7237]], "relaxed_in": "r²SCAN", "starting_structure": "a calculated one from the Materials Project"}, "values": {"plasma_frequency_eV": 4.3, "rms_fermi_velocity_1e5_m_per_s": 6.69, "resistivity_times_mean_free_path_1e-16_ohm_m2": 19.5}, "ground_state": {"method": "r²SCAN", "program": "dft", "energy_above_hull_meV_per_atom": 1, "magnetic_order": "none"}, "notes_on_the_results": {"notes": ["On their own k-mesh, these sums have 0.31 states per eV and atom at the Fermi level."]}, "run_times": {"this_property": ["r²SCAN single point with band energies, 7 runs (29 atoms, 5×5×5 k-mesh): from 11 s (bands at 10 k-points) to 85 s (bands at 320 k-points) on 16 vCPUs (AMD EPYC), summing to 6.4 min.", "BoltzTraP2, band interpolation and Boltzmann transport, 4 runs (29 atoms): from 5 s (9 bands, 10 irreducible k-points) to 9 s (10 bands, 120 irreducible k-points) on 4 vCPUs (AMD EPYC), summing to 29 s.", "Together these used 1.7 vCPU-hours."]}}